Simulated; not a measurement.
{"formula": "BaTm2ZnO5", "space_group": "Pnma", "property": "permittivity and refractive index", "units": {}, "notes": ["The starting structure is a measured one from the Crystallography Open Database, with 36 atoms in the primitive cell.", "Our PAW files hold the 4f electrons of Tm in the core, as those of a trivalent ion, so its 4f moments and levels are left out unless a method treats that shell by name.", "A method without structure_from relaxed the crystal itself. Its time sums all of its runs on this crystal, with any search of magnetic orders. A method with structure_from starts from that ground state, whose runs its time leaves out, and so does one with relaxed_again_from, which then relaxes the crystal by its own method. Runs on elements and free atoms, which many crystals share, are mostly left out too. Machines differ, so like runs' times can differ severalfold. K-points are counted before symmetry."], "notes_on_several_methods": [{"methods": ["B3LYP", "HSE06", "HSE06+D3", "HSEsol", "PBE0", "r²SCAN0", "r²SCANh"], "note": "The force constants come from a coarser k-mesh than usual, and are corrected by the change that r²SCAN shows between the two."}], "calculated": {"the local density approximation": [{"method": "LDA", "program": "our DFT code", "structure_from": "LDA", "calculation": "the dielectric response", "qualified_as": {"refractive index": "of the electrons alone, at long wavelengths", "birefringence": "of the electrons alone, at long wavelengths; in size"}, "values": {"static permittivity": 18.0, "electronic permittivity": 4.58, "refractive index": 2.14, "birefringence": 0.0203}, "details": {"static permittivity": "a mean over directions, with 17.2 along a, 19.4 along b and 17.5 along c of the calculated Pnma cell", "electronic permittivity": "a mean over directions, with 4.63 along a, 4.58 along b and 4.54 along c of the calculated Pnma cell", "refractive index": "a mean over directions, with 2.15 along a, 2.14 along b and 2.13 along c of the calculated Pnma cell"}, "vCPU_hours": 2.9, "longest_run": "Our DFT code, LDA DFPT Γ-point phonons, permittivity and Born charges with their ground state (36 atoms, 24 k-points, 192-point k-mesh for the field's response in a reduced basis): 11 min on 16 vCPUs (AMD EPYC)"}], "GGAs": [{"method": "BLYP", "program": "our DFT code", "structure_from": "BLYP", "calculation": "the dielectric response", "qualified_as": {"refractive index": "of the electrons alone, at long wavelengths", "birefringence": "of the electrons alone, at long wavelengths; in size"}, "values": {"static permittivity": 24.1, "electronic permittivity": 4.37, "refractive index": 2.09, "birefringence": 0.0201}, "details": {"static permittivity": "a mean over directions, with 22.3 along a, 27 along b and 22.9 along c of the calculated Pnma cell", "electronic permittivity": "a mean over directions, with 4.39 along a, 4.39 along b and 4.31 along c of the calculated Pnma cell", "refractive index": "a mean over directions, with 2.1 along a, 2.1 along b and 2.08 along c of the calculated Pnma cell"}, "vCPU_hours": 3.6, "longest_run": "Our DFT code, BLYP DFPT Γ-point phonons, permittivity and Born charges with their ground state (36 atoms, 16 k-points, 72-point k-mesh for the field's response in a reduced basis): 14 min on 16 vCPUs (AMD EPYC)"}, {"method": "PBE", "program": "our DFT code", "structure_from": "PBE", "calculation": "the dielectric response", "qualified_as": {"refractive index": "of the electrons alone, at long wavelengths", "birefringence": "of the electrons alone, at long wavelengths; in size"}, "values": {"static permittivity": 21.9, "electronic permittivity": 4.5, "refractive index": 2.12, "birefringence": 0.02}, "details": {"static permittivity": "a mean over directions, with 20.5 along a, 23.9 along b and 21.2 along c of the calculated Pnma cell", "electronic permittivity": "a mean over directions, with 4.53 along a, 4.51 along b and 4.45 along c of the calculated Pnma cell", "refractive index": "a mean over directions, with 2.13 along a, 2.12 along b and 2.11 along c of the calculated Pnma cell"}, "vCPU_hours": 8.9, "longest_run": "Our DFT code, PBE DFPT Γ-point phonons, permittivity and Born charges with their ground state (36 atoms, 24 k-points, 192-point k-mesh for the field's response in a reduced basis): 33 min on 16 vCPUs (Intel Xeon)"}, {"method": "PBEsol", "program": "our DFT code", "structure_from": "PBEsol", "calculation": "the dielectric response", "qualified_as": {"refractive index": "of the electrons alone, at long wavelengths", "birefringence": "of the electrons alone, at long wavelengths; in size"}, "values": {"static permittivity": 19.5, "electronic permittivity": 4.58, "refractive index": 2.14, "birefringence": 0.0207}, "details": {"static permittivity": "a mean over directions, with 18.5 along a, 21.1 along b and 19.1 along c of the calculated Pnma cell", "electronic permittivity": "a mean over directions, with 4.62 along a, 4.59 along b and 4.54 along c of the calculated Pnma cell", "refractive index": "a mean over directions, with 2.15 along a, 2.14 along b and 2.13 along c of the calculated Pnma cell"}, "vCPU_hours": 6.1, "longest_run": "Our DFT code, PBEsol DFPT Γ-point phonons, permittivity and Born charges with their ground state (36 atoms, 24 k-points, 192-point k-mesh for the field's response in a reduced basis): 23 min on 16 vCPUs (Intel Xeon)"}, {"method": "revPBE", "program": "our DFT code", "structure_from": "revPBE", "calculation": "the dielectric response", "qualified_as": {"refractive index": "of the electrons alone, at long wavelengths", "birefringence": "of the electrons alone, at long wavelengths; in size"}, "values": {"static permittivity": 24.0, "electronic permittivity": 4.46, "refractive index": 2.11, "birefringence": 0.0192}, "details": {"static permittivity": "a mean over directions, with 22.2 along a, 26.6 along b and 23.2 along c of the calculated Pnma cell", "electronic permittivity": "a mean over directions, with 4.49 along a, 4.48 along b and 4.41 along c of the calculated Pnma cell", "refractive index": "a mean over directions, with 2.12 along a, 2.12 along b and 2.1 along c of the calculated Pnma cell"}, "vCPU_hours": 2.9, "longest_run": "Our DFT code, revPBE DFPT Γ-point phonons, permittivity and Born charges with their ground state (36 atoms, 16 k-points, 72-point k-mesh for the field's response in a reduced basis): 11 min on 16 vCPUs (AMD EPYC)"}, {"method": "RPBE", "program": "our DFT code", "structure_from": "RPBE", "calculation": "the dielectric response", "qualified_as": {"refractive index": "of the electrons alone, at long wavelengths", "birefringence": "of the electrons alone, at long wavelengths; in size"}, "values": {"static permittivity": 24.9, "electronic permittivity": 4.45, "refractive index": 2.11, "birefringence": 0.0188}, "details": {"static permittivity": "a mean over directions, with 22.9 along a, 27.8 along b and 24 along c of the calculated Pnma cell", "electronic permittivity": "a mean over directions, with 4.48 along a, 4.47 along b and 4.4 along c of the calculated Pnma cell", "refractive index": "a mean over directions, with 2.12 along a, 2.12 along b and 2.1 along c of the calculated Pnma cell"}, "vCPU_hours": 6.3, "longest_run": "Our DFT code, RPBE DFPT Γ-point phonons, permittivity and Born charges with their ground state (36 atoms, 16 k-points, 72-point k-mesh for the field's response in a reduced basis): 24 min on 16 vCPUs (Intel Xeon)"}], "GGAs with dispersion forces": [{"method": "PBE+D3", "program": "our DFT code", "structure_from": "PBE+D3", "calculation": "the dielectric response", "qualified_as": {"refractive index": "of the electrons alone, at long wavelengths", "birefringence": "of the electrons alone, at long wavelengths; in size"}, "values": {"static permittivity": 19.9, "electronic permittivity": 4.51, "refractive index": 2.12, "birefringence": 0.0214}, "details": {"static permittivity": "a mean over directions, with 18.8 along a, 21.6 along b and 19.4 along c of the calculated Pnma cell", "electronic permittivity": "a mean over directions, with 4.55 along a, 4.52 along b and 4.46 along c of the calculated Pnma cell", "refractive index": "a mean over directions, with 2.13 along a, 2.13 along b and 2.11 along c of the calculated Pnma cell"}, "vCPU_hours": 5.8, "longest_run": "Our DFT code, PBE+D3 DFPT Γ-point phonons, permittivity and Born charges with their ground state (36 atoms, 24 k-points, 192-point k-mesh for the field's response in a reduced basis): 22 min on 16 vCPUs (Intel Xeon)"}, {"method": "revPBE+D3", "program": "our DFT code", "structure_from": "revPBE+D3", "calculation": "the dielectric response", "qualified_as": {"refractive index": "of the electrons alone, at long wavelengths", "birefringence": "of the electrons alone, at long wavelengths; in size"}, "values": {"static permittivity": 19.9, "electronic permittivity": 4.48, "refractive index": 2.12, "birefringence": 0.022}, "details": {"static permittivity": "a mean over directions, with 18.7 along a, 21.6 along b and 19.3 along c of the calculated Pnma cell", "electronic permittivity": "a mean over directions, with 4.52 along a, 4.49 along b and 4.43 along c of the calculated Pnma cell", "refractive index": "a mean over directions, with 2.13 along a, 2.12 along b and 2.1 along c of the calculated Pnma cell"}, "vCPU_hours": 6.1, "longest_run": "Our DFT code, revPBE+D3 DFPT Γ-point phonons, permittivity and Born charges with their ground state (36 atoms, 24 k-points, 192-point k-mesh for the field's response in a reduced basis): 23 min on 16 vCPUs (Intel Xeon)"}], "meta-GGAs": [{"method": "r²SCAN", "program": "VASP 6.6.1", "structure_from": "r²SCAN", "calculation": "the dielectric response", "qualified_as": {"refractive index": "of the electrons alone, at long wavelengths", "birefringence": "of the electrons alone, at long wavelengths; in size"}, "notes": ["VASP calculated the response to a field from finite fields, and the vibrations at Γ from displacements in r²SCAN, for the crystal as our DFT code relaxed it."], "values": {"static permittivity": 18.1, "electronic permittivity": 4.17, "refractive index": 2.04, "birefringence": 0.0174}, "details": {"static permittivity": "a mean over directions, with 17.2 along a, 19.4 along b and 17.7 along c of the calculated Pnma cell", "electronic permittivity": "a mean over directions, with 4.21 along a, 4.17 along b and 4.13 along c of the calculated Pnma cell", "refractive index": "a mean over directions, with 2.05 along a, 2.04 along b and 2.03 along c of the calculated Pnma cell"}}, {"method": "r²SCAN", "program": "our DFT code", "structure_from": "r²SCAN", "calculation": "the dielectric response", "qualified_as": {"refractive index": "of the electrons alone, at long wavelengths", "birefringence": "of the electrons alone, at long wavelengths; in size"}, "values": {"static permittivity": 18.1, "electronic permittivity": 4.18, "refractive index": 2.04, "birefringence": 0.0169}, "details": {"static permittivity": "a mean over directions, with 17.2 along a, 19.4 along b and 17.8 along c of the calculated Pnma cell", "electronic permittivity": "a mean over directions, with 4.21 along a, 4.18 along b and 4.14 along c of the calculated Pnma cell", "refractive index": "a mean over directions, with 2.05 along a, 2.04 along b and 2.03 along c of the calculated Pnma cell"}, "vCPU_hours": 7.5, "longest_run": "Our DFT code, r²SCAN DFPT Γ-point phonons, permittivity and Born charges with their ground state (36 atoms, 24 k-points, 96-point k-mesh for the field's response in a reduced basis): 28 min on 16 vCPUs (Intel Xeon)"}, {"method": "r²SCAN", "program": "our DFT code", "structure_from": "r²SCAN+rVV10", "calculation": "the dielectric response", "qualified_as": {"refractive index": "of the electrons alone, at long wavelengths", "birefringence": "of the electrons alone, at long wavelengths; in size"}, "values": {"electronic permittivity": 4.18, "refractive index": 2.05, "birefringence": 0.0175}, "details": {"electronic permittivity": "a mean over directions, with 4.22 along a, 4.19 along b and 4.15 along c of the calculated Pnma cell", "refractive index": "a mean over directions, with 2.05 along a, 2.05 along b and 2.04 along c of the calculated Pnma cell"}, "vCPU_hours": 7.1, "longest_run": "Our DFT code, r²SCAN+rVV10 finite-difference Γ-point phonons with their ground state (36 atoms, 24 k-points): 19 min on 16 vCPUs (AMD EPYC)", "time_is_shared_with": ["r²SCAN+rVV10"]}, {"method": "r²SCAN", "program": "our DFT code", "structure_from": "r²SCAN+D4", "calculation": "the dielectric response", "qualified_as": {"refractive index": "of the electrons alone, at long wavelengths", "birefringence": "of the electrons alone, at long wavelengths; in size"}, "values": {"electronic permittivity": 4.18, "refractive index": 2.04, "birefringence": 0.0172}, "details": {"electronic permittivity": "a mean over directions, with 4.21 along a, 4.18 along b and 4.14 along c of the calculated Pnma cell", "refractive index": "a mean over directions, with 2.05 along a, 2.04 along b and 2.04 along c of the calculated Pnma cell"}, "vCPU_hours": 4.5, "longest_run": "Our DFT code, r²SCAN+D4 finite-difference Γ-point phonons with their ground state (36 atoms, 24 k-points): 12 min on 16 vCPUs (Intel Xeon)", "time_is_shared_with": ["r²SCAN+D4"]}, {"method": "r²SCAN+D3", "program": "our DFT code", "structure_from": "r²SCAN+D3", "calculation": "the dielectric response", "qualified_as": {"refractive index": "of the electrons alone, at long wavelengths", "birefringence": "of the electrons alone, at long wavelengths; in size"}, "values": {"static permittivity": 17.5, "electronic permittivity": 4.18, "refractive index": 2.05, "birefringence": 0.0173}, "details": {"static permittivity": "a mean over directions, with 16.6 along a, 18.6 along b and 17.1 along c of the calculated Pnma cell", "electronic permittivity": "a mean over directions, with 4.22 along a, 4.18 along b and 4.15 along c of the calculated Pnma cell", "refractive index": "a mean over directions, with 2.05 along a, 2.05 along b and 2.04 along c of the calculated Pnma cell"}, "vCPU_hours": 8.1, "longest_run": "Our DFT code, r²SCAN+D3 DFPT Γ-point phonons, permittivity and Born charges with their ground state (36 atoms, 24 k-points, 96-point k-mesh for the field's response in a reduced basis): 31 min on 16 vCPUs (Intel Xeon)"}, {"method": "r²SCAN+D4", "program": "our DFT code", "structure_from": "r²SCAN+D4", "calculation": "the dielectric response", "values": {"static permittivity": 17.8}, "details": {"static permittivity": "a mean over directions, with 16.9 along a, 19 along b and 17.5 along c of the calculated Pnma cell"}, "vCPU_hours": 4.5, "longest_run": "Our DFT code, r²SCAN+D4 finite-difference Γ-point phonons with their ground state (36 atoms, 24 k-points): 12 min on 16 vCPUs (Intel Xeon)", "time_is_shared_with": ["r²SCAN"]}, {"method": "r²SCAN+rVV10", "program": "our DFT code", "structure_from": "r²SCAN+rVV10", "calculation": "the dielectric response", "values": {"static permittivity": 17.2}, "details": {"static permittivity": "a mean over directions, with 16.4 along a, 18.3 along b and 16.9 along c of the calculated Pnma cell"}, "vCPU_hours": 7.1, "longest_run": "Our DFT code, r²SCAN+rVV10 finite-difference Γ-point phonons with their ground state (36 atoms, 24 k-points): 19 min on 16 vCPUs (AMD EPYC)", "time_is_shared_with": ["r²SCAN"]}], "hybrid functionals": [{"method": "B3LYP", "program": "our DFT code", "structure_from": "B3LYP", "calculation": "the dielectric response", "qualified_as": {"refractive index": "of the electrons alone, at long wavelengths", "birefringence": "of the electrons alone, at long wavelengths; in size"}, "caution": "Some of these results are doubtful; see the notes after them.", "values": {"static permittivity": 20.5, "electronic permittivity": 3.93, "refractive index": 1.98, "birefringence": 0.0141}, "details": {"static permittivity": "a mean over directions, with 19.1 along a, 22.4 along b and 20 along c of the calculated Pnma cell", "electronic permittivity": "a mean over directions, with 3.95 along a, 3.94 along b and 3.89 along c of the calculated Pnma cell", "refractive index": "a mean over directions, with 1.99 along a, 1.99 along b and 1.97 along c of the calculated Pnma cell"}, "vCPU_hours": 24, "longest_run": "Our DFT code, B3LYP DFPT Γ-point phonons with their ground state (36 atoms, 8 k-points): 45 min on 16 vCPUs (AMD EPYC)", "notes_on_the_results": {"notes": ["The field's k-mesh was a little too coarse. So the response is corrected by two thirds of the change that r²SCAN shows from that mesh to a converged one, since HSE06's electronic permittivity changed by about that share in our tests."]}}, {"method": "HSE06", "program": "our DFT code", "structure_from": "HSE06", "calculation": "the dielectric response", "qualified_as": {"refractive index": "of the electrons alone, at long wavelengths", "birefringence": "of the electrons alone, at long wavelengths; in size"}, "values": {"static permittivity": 19.0, "electronic permittivity": 3.94, "refractive index": 1.99, "birefringence": 0.0124}, "details": {"static permittivity": "a mean over directions, with 17.8 along a, 20.4 along b and 18.9 along c of the calculated Pnma cell", "electronic permittivity": "a mean over directions, with 3.96 along a, 3.95 along b and 3.91 along c of the calculated Pnma cell", "refractive index": "a mean over directions, with 1.99 along a, 1.99 along b and 1.98 along c of the calculated Pnma cell"}, "vCPU_hours": 24, "longest_run": "Our DFT code, HSE06 DFPT Γ-point phonons with their ground state (36 atoms, 8 k-points): 50 min on 16 vCPUs (Intel Xeon)"}, {"method": "HSE06+D3", "program": "our DFT code", "structure_from": "HSE06+D3", "calculation": "the dielectric response", "qualified_as": {"refractive index": "of the electrons alone, at long wavelengths", "birefringence": "of the electrons alone, at long wavelengths; in size"}, "values": {"static permittivity": 17.0, "electronic permittivity": 3.96, "refractive index": 1.99, "birefringence": 0.0136}, "details": {"static permittivity": "a mean over directions, with 16.1 along a, 18.1 along b and 16.8 along c of the calculated Pnma cell", "electronic permittivity": "a mean over directions, with 3.99 along a, 3.97 along b and 3.94 along c of the calculated Pnma cell", "refractive index": "a mean over directions, with 2 along a, 1.99 along b and 1.98 along c of the calculated Pnma cell"}, "vCPU_hours": 22, "longest_run": "Our DFT code, HSE06+D3 DFPT Γ-point phonons with their ground state (36 atoms, 8 k-points): 48 min on 16 vCPUs (Intel Xeon)"}, {"method": "HSEsol", "program": "our DFT code", "structure_from": "HSEsol", "calculation": "the dielectric response", "qualified_as": {"refractive index": "of the electrons alone, at long wavelengths", "birefringence": "of the electrons alone, at long wavelengths; in size"}, "values": {"static permittivity": 17.6, "electronic permittivity": 3.99, "refractive index": 2.0, "birefringence": 0.0125}, "details": {"static permittivity": "a mean over directions, with 16.6 along a, 18.7 along b and 17.4 along c of the calculated Pnma cell", "electronic permittivity": "a mean over directions, with 4.02 along a, 3.99 along b and 3.97 along c of the calculated Pnma cell", "refractive index": "a mean over directions, with 2 along a, 2 along b and 1.99 along c of the calculated Pnma cell"}, "vCPU_hours": 32, "longest_run": "Our DFT code, HSEsol DFPT Γ-point phonons with their ground state (36 atoms, 8 k-points): 81 min on 16 vCPUs (Intel Xeon)"}, {"method": "PBE0", "program": "our DFT code", "structure_from": "PBE0", "calculation": "the dielectric response", "qualified_as": {"refractive index": "of the electrons alone, at long wavelengths", "birefringence": "of the electrons alone, at long wavelengths; in size"}, "values": {"static permittivity": 18.8, "electronic permittivity": 3.93, "refractive index": 1.98, "birefringence": 0.012}, "details": {"static permittivity": "a mean over directions, with 17.6 along a, 20.1 along b and 18.6 along c of the calculated Pnma cell", "electronic permittivity": "a mean over directions, with 3.95 along a, 3.93 along b and 3.9 along c of the calculated Pnma cell", "refractive index": "a mean over directions, with 1.99 along a, 1.98 along b and 1.97 along c of the calculated Pnma cell"}, "vCPU_hours": 23, "longest_run": "Our DFT code, PBE0 DFPT Γ-point phonons with their ground state (36 atoms, 8 k-points): 51 min on 16 vCPUs (AMD EPYC)"}, {"method": "r²SCAN0", "program": "our DFT code", "structure_from": "r²SCAN0", "calculation": "the dielectric response", "qualified_as": {"refractive index": "of the electrons alone, at long wavelengths", "birefringence": "of the electrons alone, at long wavelengths; in size"}, "values": {"static permittivity": 16.7, "electronic permittivity": 3.78, "refractive index": 1.94, "birefringence": 0.0113}, "details": {"static permittivity": "a mean over directions, with 15.8 along a, 17.7 along b and 16.6 along c of the calculated Pnma cell", "electronic permittivity": "a mean over directions, with 3.8 along a, 3.78 along b and 3.76 along c of the calculated Pnma cell", "refractive index": "a mean over directions, with 1.95 along a, 1.94 along b and 1.94 along c of the calculated Pnma cell"}, "vCPU_hours": 28, "longest_run": "Our DFT code, r²SCAN0 DFPT Γ-point phonons with their ground state (36 atoms, 8 k-points): 63 min on 16 vCPUs (AMD EPYC)"}, {"method": "r²SCANh", "program": "our DFT code", "structure_from": "r²SCANh", "calculation": "the dielectric response", "qualified_as": {"refractive index": "of the electrons alone, at long wavelengths", "birefringence": "of the electrons alone, at long wavelengths; in size"}, "values": {"static permittivity": 17.5, "electronic permittivity": 3.98, "refractive index": 1.99, "birefringence": 0.013}, "details": {"static permittivity": "a mean over directions, with 16.5 along a, 18.6 along b and 17.2 along c of the calculated Pnma cell", "electronic permittivity": "a mean over directions, with 4 along a, 3.98 along b and 3.95 along c of the calculated Pnma cell", "refractive index": "a mean over directions, with 2 along a, 1.99 along b and 1.99 along c of the calculated Pnma cell"}, "vCPU_hours": 25, "longest_run": "Our DFT code, r²SCANh DFPT Γ-point phonons with their ground state (36 atoms, 8 k-points): 52 min on 16 vCPUs (AMD EPYC)"}]}}